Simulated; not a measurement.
{"title": "CH₂F₂ breaking its C–F bond, on bare GaSb(110)", "sort": "an etchant's dissociation", "process": "chemical etching, by neutral molecules or atoms in a vacuum, with no ions, light or solvent", "equation": "the surface + CH₂F₂(g) → CH₂F (on 1 Sb) + F (on 1 Ga)", "notation": "A star marks an atom that is bound to the rest of the solid, a dot a dangling bond, and (g) one molecule or atom in the gas.", "surface": "bare GaSb(110).", "molecules": ["CH₂F₂, difluoromethane"], "series": [{"series": "A molecule breaks one of its bonds on a bare surface (the surface: bare GaSb(110))", "what_changes": "the etchant", "here": "CH₂F₂"}, {"series": "A molecule breaks one of its bonds on a bare surface (the etchant: CH₂F₂)", "what_changes": "the surface and its site", "here": "bare GaSb(110)"}], "method": {"slab": "The slab was cut from the bulk crystal, with 5 atomic layers and a bare, relaxed back. The lowest 2 are held. For this record DFT relaxed all but the 24 held atoms of the slab's 60 (Ga₃₀Sb₃₀), in a periodic cell of 12.95 by 12.21 Å at 90° (1.58 nm²) that is 25 Å high. The cell's sides and the held atoms' places were set beforehand, with our DFT code, another plane-wave PAW code.", "dft": "Plane-wave PAW DFT in VASP 6.6.1, with a cutoff of 500 eV, a 2×2 mesh of k-points shifted from Γ by 0.5 and 0.5 of a step, Gaussian smearing of 0.01 eV and a dipole correction. Each gas is one molecule in a box, at the same cutoff. The PAW datasets are VASP's C_GW_new, F_GW_new, Ga_d, H_GW and Sb_GW, whose projectors are applied in real space on slabs. Structures were converged on r²SCAN+rVV10's own forces, to 0.045 eV/Å unless a doubt says otherwise, by our optimiser, in which a learned potential only chooses the next point. Each energy is then a single point from a fresh start, with its total moment held at a whole number. Where a closed shell on a slab had orbitals that polarise easily, or a narrow gap, a start with opposed moments was tried too, and a triplet if that won, if the gap was narrow or, in r²SCAN+rVV10, if one atom had filled and empty levels close together. A molecule with a small gap was tried at other total moments. Other methods began from r²SCAN+rVV10's moments, and on a slab kept an open shell's total. The lowest state is given, and that search can miss a lower one. The values in HSE06-D3(BJ), rev-vdW-DF2 and RPBE are such single points on r²SCAN+rVV10's structures, and not those methods' own minima or saddles. RPBE has no dispersion term, so can put a state that dispersion binds, as it does a large adsorbed molecule, far too high. Short launches in RPBE start each run, seed its spins, and print the charges of r²SCAN+rVV10's orbitals, which they then hold still. Their energies and forces, of which VASP can warn, aren't used. HSE06's exact exchange is on VASP's coarser grid (PRECFOCK = Fast), which by an estimate puts about 1% of such cases off by 0.02 to 0.05 eV, or over 10% of a small value.", "search": "Paths were searched with the potential PET-MAD (PET-MAD-S 1.6, learned from r²SCAN without spin), with D3(BJ) added. From 3 choices of reacting atoms it relaxed 125 poses with the bonds half made, tried to climb from 20 of them to saddles, and drove the bonds from 10 other starts, and found 30 paths, repeats included. The choices were of these sorts: with only F drawn to Ga; with F drawn to Ga and C to Sb; with F drawn to Ga and C to Ga. 6 of the lowest paths were then tried in DFT. The record gives one that runs downhill from the gas if there is one, and otherwise the lowest, preferring those without side reactions. Each saddle has a negative curvature in DFT, and was followed down on both sides. A lower path, or another reaction altogether, may exist. Any barrier between the gas and the path's start wasn't searched for in DFT. Beside those counts, a second search from 37 new starts, with another learned potential, offered DFT two further paths. The path that is given came from it. The lowest product was sought from poses of the whole gas, and then by 190 relaxations in another learned potential, with the fragments set down at random sites or as in like cases' products. DFT relaxed 4 of the forms that those searches gave. The times that are listed leave out those searches' runs on the potentials.", "zero_point_terms": "They are harmonic, from the vibrations of 9 atoms at and around the reacting bonds, with all the others held. DFT's are from central differences of 0.03 Å, which soften the turning of an X–H, so that a free H₂'s or HF's reads up to about 200i cm⁻¹. "}, "known_errors": ["This sort of step hasn't been checked against measurements. Where 17 saddles from the same search were set against experiments, mostly for small molecules on silicon and metals, r²SCAN+rVV10's energy from the gas was off by 0.38 eV on average (70% of their mean size), and too low in 16. These checks, and any counts of repeated searches, are from calculations in our DFT code, another code. The quickest 26 of 28 steps that were searched afresh in both codes had the same sort of outcome, though in one a search found only a part of the path. Their r²SCAN+rVV10 barriers and other energies differed by a mean 0.018 eV (under 2%), and by at most 0.05 eV but for two reaction energies (0.13 and 0.28 eV), whose searches probably found different products. The other 2 weren't compared.", "In a random 44 steps with a whole barrier, a harder search from another seed moved that by a mean 0.04 eV (3%), and lowered no highest saddle by over 0.05 eV, but in two it found only a barrier 0.3 or 0.5 eV (5 or 48%) higher. Of eight with a partial or stray path, it lowered one by 1.05 eV (75% of those barriers' mean). Of 11 with no barrier, it gave a saddle in one. ", "Energies are electronic ones, extrapolated to no smearing, with no zero-point, thermal or entropy terms and no spin–orbit coupling. They hold for this slab and coverage, and the slab's size wasn't varied for this case.", "The usual search tries only some starts, at nearby pairs of sites, so for a dissociation it can miss a much easier route, such as an attack from another side or by a farther atom."], "reacting_bonds": {"mechanism_searched": "One C–F bond parts. The halves were drawn towards open atoms of the surface, but are free to end anywhere, or to part further.", "site_and_mechanism": "with only F drawn to Ga", "bonds_to_break": ["F64–C61"], "pairs_that_the_search_drew_together": ["Ga49–F64"]}, "outcome": "One saddle was found on the path. The lowest product found with no other bond of the gas parted is another form of CH₂F (on 1 Sb) + F (on 1 Ga).", "values": [{"quantity": "barrier", "definition": "The energy of the saddle less that of the path's start.", "eV": {"r²SCAN+rVV10": 0.82, "HSE06-D3(BJ)": 1.02, "rev-vdW-DF2": 0.8, "RPBE": 1.06}, "agreement": "The slab's 3 methods with dispersion span 0.22 eV, or 27% of r²SCAN+rVV10's value.", "zero_point_term_to_add_eV": {"r²SCAN+rVV10": -0.06}}, {"quantity": "saddle's energy from the gas", "definition": "The energy of the saddle less that of the reactants apart. It's negative where the saddle lies below the gas's level.", "eV": {"r²SCAN+rVV10": 0.49, "HSE06-D3(BJ)": 0.72, "rev-vdW-DF2": 0.55, "RPBE": 1.16}, "agreement": "The slab's 3 methods with dispersion agree on the sign, and span 0.23 eV, or 47% of r²SCAN+rVV10's value. RPBE, without dispersion, has the same sign as r²SCAN+rVV10.", "zero_point_term_to_add_eV": {"r²SCAN+rVV10": -0.04}}, {"quantity": "reverse barrier", "definition": "The energy of the saddle less that of the path's end.", "eV": {"r²SCAN+rVV10": 1.25, "HSE06-D3(BJ)": 1.41, "rev-vdW-DF2": 1.26, "RPBE": 1.44}, "agreement": "The slab's 3 methods with dispersion span 0.16 eV, or 13% of r²SCAN+rVV10's value.", "zero_point_term_to_add_eV": {"r²SCAN+rVV10": 0.01}}, {"quantity": "largest rise", "definition": "Each method's own largest rise from one state to a later one, between the reactants and the products, among the states that it calculated. In r²SCAN+rVV10 it's from the path's start to the saddle.", "eV": {"r²SCAN+rVV10": 0.82, "HSE06-D3(BJ)": 1.02, "rev-vdW-DF2": 0.8, "RPBE": 1.16}, "agreement": "The slab's 3 methods with dispersion span 0.22 eV, or 27% of r²SCAN+rVV10's value.", "zero_point_term_to_add_eV": {"r²SCAN+rVV10": -0.06}}, {"quantity": "adsorption energy", "definition": "The energy of the path's start less that of the reactants apart. It's negative where the gas binds, before it reacts. Only places near the reacting sites were searched.", "eV": {"r²SCAN+rVV10": -0.33, "HSE06-D3(BJ)": -0.3, "rev-vdW-DF2": -0.25, "RPBE": 0.11}, "agreement": "The slab's 3 methods with dispersion agree on the sign, and span 0.08 eV, or 24% of r²SCAN+rVV10's value. RPBE, without dispersion, has the opposite sign to r²SCAN+rVV10.", "zero_point_term_to_add_eV": {"r²SCAN+rVV10": 0.02}}, {"quantity": "reaction energy", "definition": "The energy of the path's end less that of the reactants apart. It's negative where the step releases energy. The product is the minimum in which this path ends, and may not be the lowest.", "eV": {"r²SCAN+rVV10": -0.76, "HSE06-D3(BJ)": -0.69, "rev-vdW-DF2": -0.71, "RPBE": -0.28}, "agreement": "The slab's 3 methods with dispersion agree on the sign, and span 0.07 eV, or 9% of r²SCAN+rVV10's value. RPBE, without dispersion, has the same sign as r²SCAN+rVV10.", "zero_point_term_to_add_eV": {"r²SCAN+rVV10": -0.05}}, {"quantity": "reaction energy to the lowest product found", "definition": "The energy of the same bond's splitting, to the lowest product of a separate search over sites and conformers, which a learned potential proposed and DFT relaxed. No path to that product was calculated. This case's series take this value. In it C61 is bonded to H63, H62, F65 and Sb55; F64 is bonded to Ga49.", "eV": {"r²SCAN+rVV10": -0.98, "HSE06-D3(BJ)": -0.92, "rev-vdW-DF2": -0.88, "RPBE": -0.43}, "agreement": "The slab's 3 methods with dispersion agree on the sign, and span 0.10 eV, or 10% of r²SCAN+rVV10's value. RPBE, without dispersion, has the same sign as r²SCAN+rVV10."}], "rate_constants": {"about": "log₁₀ of rates in s⁻¹ over one saddle at one site, by harmonic transition-state theory. Each takes its method's energies, and r²SCAN+rVV10's quantum vibrations of the atoms that the zero-point terms cover, with those under 50 cm⁻¹ raised to that. The spread is that of the methods with dispersion. It isn't the whole error, since tunnelling, other paths, anharmonic motion and the other atoms' entropy are left out. None is given where a barrier is too low for the theory, or from a molecule that the method binds by under 3kT. They haven't been checked against measurements, and aren't rates of growth or etching.", "tables": [{"of": "From the gas over the saddle. It's for a free site and an ideal gas at 1 Torr, and holds while adsorbed molecules mostly desorb again. None is given where they would mostly fill the site.", "rates": [{"celsius": 25, "log10_per_second": {"r²SCAN+rVV10": -6.5, "HSE06-D3(BJ)": -10.4, "rev-vdW-DF2": -7.6, "RPBE": -17.9}, "spread_in_decades": 3.9}, {"celsius": 250, "log10_per_second": {"r²SCAN+rVV10": -2.9, "HSE06-D3(BJ)": -5.1, "rev-vdW-DF2": -3.5, "RPBE": -9.4}, "spread_in_decades": 2.2}, {"celsius": 600, "log10_per_second": {"r²SCAN+rVV10": -0.7, "HSE06-D3(BJ)": -2.0, "rev-vdW-DF2": -1.1, "RPBE": -4.6}, "spread_in_decades": 1.3}]}, {"of": "From the path's start over the saddle. The molecule can desorb instead, so this doesn't rank gases by how readily they react.", "rates": [{"celsius": 25, "log10_per_second": {"r²SCAN+rVV10": -0.9, "HSE06-D3(BJ)": -4.3, "rev-vdW-DF2": -0.7, "RPBE": null}, "spread_in_decades": 3.6}, {"celsius": 250, "log10_per_second": {"r²SCAN+rVV10": 4.7, "HSE06-D3(BJ)": 2.7, "rev-vdW-DF2": 4.8, "RPBE": null}, "spread_in_decades": 2.1}, {"celsius": 600, "log10_per_second": {"r²SCAN+rVV10": 7.7, "HSE06-D3(BJ)": 6.5, "rev-vdW-DF2": 7.7, "RPBE": null}, "spread_in_decades": 1.2}]}, {"of": "Backwards from the path's end over the saddle. ", "rates": [{"celsius": 25, "log10_per_second": {"r²SCAN+rVV10": -9.2, "HSE06-D3(BJ)": -11.8, "rev-vdW-DF2": -9.3, "RPBE": -12.4}, "spread_in_decades": 2.6}, {"celsius": 250, "log10_per_second": {"r²SCAN+rVV10": 0.0, "HSE06-D3(BJ)": -1.5, "rev-vdW-DF2": -0.1, "RPBE": -1.9}, "spread_in_decades": 1.5}, {"celsius": 600, "log10_per_second": {"r²SCAN+rVV10": 4.9, "HSE06-D3(BJ)": 4.0, "rev-vdW-DF2": 4.8, "RPBE": 3.8}, "spread_in_decades": 0.9}]}]}, "states": {"about": "All of these are r²SCAN+rVV10's, unless a key names another method. An atom's number is its place in the cell, and a bonded neighbour is any atom within about 1.3 times the sum of the covalent radii, which at a saddle can be a mere contact. Energies count from the surface before the step, with any arriving gas far away. An imaginary wavenumber is from DFT's curvature along a direction that the optimiser's model gave, so its size is roughly a lower limit. Stiff vibrations are the harmonic ones above 1300 cm⁻¹, of the atoms around the reacting bonds alone. A slab's gap and edges are those of the whole thin slab at its k-points, surface states and underside included, so they aren't the material's own. Those points omit Γ, so they can overstate even the slab's gap, and serve only to compare states. Where a molecule has no bound empty level, its LUMO is a state of its box. The dipole is the whole cell's, and is positive where its positive end is on top. Bader's charges are from VASP's smooth valence density, in basins that critic2 found, and in tests lay up to 0.23 e from those of our DFT code (about 6% of Si's, and 10% of H's). ", "in_order": [{"state": "the surface before the step", "is": "a minimum", "bonded_neighbours_Å": {"Ga49": "Sb43 2.62, Sb59 2.63, Sb55 2.63"}, "bader_charges_e": {"Ga49": 0.32}, "gap_eV": {"r²SCAN+rVV10": 1.33, "HSE06-D3(BJ)": 1.67}, "band_edges_from_the_vacuum_eV": {"r²SCAN+rVV10": {"highest_filled": -5.12, "lowest_empty": -3.79}, "HSE06-D3(BJ)": {"highest_filled": -5.24, "lowest_empty": -3.57}}, "dipole_e_Å": 0.0}, {"state": "the arriving gas", "is": "a molecule of CH₂F₂", "lengths_Å": {"F64–C61": 1.36}, "stiff_vibrations_per_cm": [1437, 1518, 3028, 3103], "bonded_neighbours_Å": {"C61": "H62 1.09, H63 1.09, F64 1.36, F65 1.36", "F64": "C61 1.36"}, "bader_charges_e": {"C61": 1.16, "F64": -0.67}, "homo_lumo_gap_eV": {"r²SCAN+rVV10": 8.4, "HSE06-D3(BJ)": 9.16}}, {"state": "the path's start", "is": "a minimum", "energy_eV": -0.33, "lengths_Å": {"F64–C61": 1.39, "Ga49–F64": 2.5}, "stiff_vibrations_per_cm": [1424, 1497, 3044, 3134], "bonded_neighbours_Å": {"Ga49": "Sb43 2.62, Sb55 2.64, Sb59 2.64", "C61": "H62 1.09, H63 1.09, F65 1.35, F64 1.39", "F64": "C61 1.39"}, "bader_charges_e": {"Ga49": 0.41, "C61": 1.14, "F64": -0.7, "sum over the atoms from the gas": -0.05}, "gap_eV": {"r²SCAN+rVV10": 1.34, "HSE06-D3(BJ)": 1.67}, "dipole_e_Å": 0.09}, {"state": "the saddle", "is": "a saddle", "energy_eV": 0.49, "lengths_Å": {"F64–C61": 1.89, "Ga49–F64": 1.94}, "imaginary_wavenumber_per_cm": 446, "stiff_vibrations_per_cm": [1451, 3092, 3278], "bonded_neighbours_Å": {"Ga49": "F64 1.94, Sb55 2.64, Sb59 2.66, Sb43 2.68", "C61": "H62 1.08, H63 1.08, F65 1.30", "F64": "Ga49 1.94"}, "bader_charges_e": {"Ga49": 0.64, "C61": 0.71, "F64": -0.68, "sum over the atoms from the gas": -0.28}, "gap_eV": {"r²SCAN+rVV10": 1.31, "HSE06-D3(BJ)": 1.64}, "dipole_e_Å": -0.05}, {"state": "the path's end", "is": "a minimum", "energy_eV": -0.76, "lengths_Å": {"F64–C61": 3.11, "Ga49–F64": 1.82}, "stiff_vibrations_per_cm": [1439, 3026, 3125], "bonded_neighbours_Å": {"Ga49": "F64 1.82, Sb43 2.66, Sb59 2.67, Sb55 2.68", "C61": "H62 1.09, H63 1.09, F65 1.38, Sb60 2.20", "F64": "Ga49 1.82"}, "bader_charges_e": {"Ga49": 0.78, "C61": 0.2, "F64": -0.77, "sum over the atoms from the gas": -0.98}, "gap_eV": {"r²SCAN+rVV10": 1.26, "HSE06-D3(BJ)": 1.61}, "dipole_e_Å": -0.27, "other_bonds_since_the_reactants": "Sb60–C61 formed"}]}, "structures": {"about": "Positions in Å of the reacting groups and the atoms that hold them, with the vacuum along +z. The minima and saddles are r²SCAN+rVV10's. The slab is periodic in its plane, so two bonded atoms may be printed a cell apart.", "the path's start": "Sb43 4.32 1.50 12.73; Ga49 4.33 3.44 14.49; Sb55 6.48 4.79 15.20; Sb59 2.16 4.77 15.20; Sb60 2.17 -1.35 15.16; C61 3.57 1.56 17.37; H62 3.72 0.54 17.74; H63 2.56 1.76 17.00; F64 4.46 1.75 16.32; F65 3.89 2.45 18.33", "the saddle": "Sb43 4.31 1.55 12.81; Ga49 4.35 3.39 14.76; Sb55 6.52 4.84 15.20; Sb59 2.16 4.83 15.20; Sb60 2.13 -1.50 15.06; C61 3.25 0.79 16.31; H62 4.11 0.25 15.94; H63 2.52 1.31 15.71; F64 4.36 2.32 16.38; F65 2.99 0.69 17.58", "the path's end": "Sb43 4.34 1.57 12.76; Ga49 4.30 3.20 14.86; Sb55 6.45 4.76 15.23; Sb59 2.18 4.77 15.24; Sb60 2.17 -1.62 14.78; C61 2.05 -0.24 16.49; H62 3.04 0.13 16.73; H63 1.39 0.59 16.20; F64 4.26 1.92 16.16; F65 1.49 -0.90 17.57"}, "run_times": ["search for the step's paths with the learned potential PET-MAD and D3(BJ) (65 atoms): 1,158 s on 16 vCPUs (AMD EPYC).", "starts for a second search with the learned potential PET-MAD and D3(BJ) (65 atoms): 176 s on 8 vCPUs (AMD EPYC).", "searches for saddles and their ends with a learned potential, and not DFT (65 atoms): 225 s on one shared H100.", "single points on a second search's paths with the learned potential PET-MAD and D3(BJ) (65 atoms): 39 s on 4 vCPUs (AMD EPYC).", "r²SCAN+rVV10 relaxation in VASP, with the learned potential PET-MAD choosing the steps, 6 runs (60 to 65 atoms): 545 to 1,099 s each on 32 vCPUs (AMD EPYC, Intel Xeon).", "r²SCAN+rVV10 single point in VASP, after a rough start in RPBE, 9 runs (60 to 65 atoms): 1,110 to 2,452 s each on 32 vCPUs (AMD EPYC, Intel Xeon).", "r²SCAN+rVV10 relaxation of a molecule in VASP, with the learned potential PET-MAD choosing the steps (5 atoms): 182 s on 8 vCPUs (AMD EPYC).", "r²SCAN+rVV10 single point of a molecule in VASP, after a rough start in RPBE (5 atoms): 83 s on 8 vCPUs (Intel Xeon).", "r²SCAN+rVV10 search for saddles and their ends in VASP, with the learned potential PET-MAD choosing the steps (65 atoms): 34,189 s on 32 vCPUs (AMD EPYC).", "rev-vdW-DF2 single point in VASP, after a rough start in RPBE, 5 runs (60 to 65 atoms): 725 to 899 s each on 32 vCPUs (AMD EPYC, Intel Xeon).", "RPBE single point in VASP, after a rough start in RPBE, 5 runs (60 to 65 atoms): 624 to 968 s each on 32 vCPUs (AMD EPYC, Intel Xeon).", "HSE06-D3(BJ) single point in VASP, after a rough start in RPBE, 5 runs (60 to 65 atoms): 2,830 to 11,469 s each on 32 vCPUs (AMD EPYC, Intel Xeon).", "rev-vdW-DF2 single point of a molecule in VASP, after a rough start in RPBE (5 atoms): 37 s on 8 vCPUs (AMD EPYC).", "RPBE single point of a molecule in VASP, after a rough start in RPBE (5 atoms): 20 s on 8 vCPUs (AMD EPYC).", "HSE06-D3(BJ) single point of a molecule in VASP, after a rough start in RPBE (5 atoms): 31 s on 8 vCPUs (AMD EPYC).", "r²SCAN+rVV10 force constants by finite differences in VASP, 4 runs (60 to 65 atoms): 3,605 to 15,197 s each on 32 vCPUs (AMD EPYC, Intel Xeon).", "r²SCAN+rVV10 force constants by finite differences in VASP (5 atoms): 788 s on 8 vCPUs (AMD EPYC)."]}